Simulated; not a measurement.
{"formula": "SiP", "space_group": "C2/m", "property": "band gap", "method": {"name": "HSE06, without phonons or spin–orbit coupling, but for the values that name the coupling", "program": "dft", "known_error": "In our tests on 150 semiconductors to which it gave 1 to 4 eV, HSE06 missed the measured gap by 0.3 eV on average, and was up to about 1 eV too narrow in ionic ones."}, "notes": ["HSE06's band edges were sought on its k-mesh, at points where the ground state's bands lie at or near their edges, and where its own levels pointed to a narrower gap. So a place that symmetry doesn't fix is usually taken from those bands, and is only rough.", "Coordinates of k are in the reciprocal axes of the conventional cell."], "structure": {"cell": {"a": 15.849, "b": 3.522, "c": 9.349, "beta": 107.69}, "sites": [["Si", "4i", 0.0686, 0, 0.0941], ["Si", "4i", 0.2597, 0, 0.7058], ["Si", "4i", 0.3676, 0, 0.5818], ["P", "4i", 0.0426, 0, 0.3226], ["P", "4i", 0.3501, 0, 0.9457], ["P", "4i", 0.3342, 0, 0.329]], "relaxed_in": "r²SCAN+rVV10", "starting_structure": "a guess, made by putting other elements into a known structure and scaling its cell"}, "values": {"band_gap_eV": 1.63, "gap_type": "indirect", "valence_top_at": "near k = (1, 0.07, 0)", "conduction_bottom_at": "near k = (0.18, 0.36, 0.47)", "least_direct_gap_eV": 1.7, "least_direct_gap_at": "zone-boundary point k = (1, 0, 0)", "band_gap_with_spin_orbit_eV": 1.63}, "measured": ["Measured on SiP (Cmc21): band gap 1.71 eV."], "ground_state": {"method": "r²SCAN+rVV10", "program": "dft", "energy_above_hull_meV_per_atom": 0, "band_gap_eV": 1.18, "magnetic_order": "none"}, "notes_on_the_results": {"notes": ["Spin–orbit coupling doesn't change the gap in r²SCAN on this structure, and so is taken not to change HSE06's."]}, "run_times": {"this_property": ["HSE06 single point with band energies (12 atoms, 60 k-points, bands at 6 k-points): 13 s on 16 vCPUs (AMD EPYC).", "r²SCAN single point, 2 runs (12 atoms): 7 s (60 k-points) and 10 s (180 k-points) on 4 vCPUs (AMD EPYC).", "r²SCAN single point with band energies (12 atoms, 60 k-points, bands at 100 k-points): 8 s on 16 vCPUs (AMD EPYC).", "r²SCAN single point with band energies, 2 runs (12 atoms, 60 k-points): 6 s (bands at 10 k-points) and 15 s (bands at 55 k-points) on 4 vCPUs (AMD EPYC).", "r²SCAN+SOC single point with band energies (12 atoms, 60 k-points, with a search for the band edges over many further k-points): 14 s on 16 vCPUs (AMD EPYC).", "Together these used 12 vCPU-minutes.", "Of these, the runs added for a study of the band edges with spin–orbit coupling (methods run: r²SCAN, r²SCAN+SOC) used 8.4 vCPU-minutes.", "A calculation may also rest on runs that weren't added for it."]}}